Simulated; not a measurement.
{"material": "MgAg on ZnO(10-10)", "family": "contacts to zinc oxide and gallium oxide", "design": {"semiconductor": "ZnO", "face": "(10-10)", "contact": "MgAg"}, "name": "MgAg on ZnO(10-10)", "semiconductor": "ZnO", "semiconductor_face": "(10-10)", "contact": "MgAg", "contact_structure": "relaxed from COD 1509456", "contact_space_group": "Pm-3m", "spin": "none, so any magnetic order is left out", "terminating_element": null, "segregated_element": null, "method": "Periodic cells of alternating semiconductor and contact, each with two interfaces and its own orientation of the contact, which takes the strain. The learned potential PET-MAD chose each cell's endings and arrangement. Our DFT code then relaxed all but the semiconductor's middle in r²SCAN (PAW, 480 eV). A barrier joins r²SCAN's Fermi level to the bulk's HSE06 band edges through the electrostatic potential in that middle, with spin–orbit coupling in the valence edge. It and the interface energy are means of the cell's two interfaces. The interface energy is against the bulk semiconductor and the strained contact, whose strain energy is the learned potential's, at the chemical potentials given, which are in the middle of any range that is left free, and against the pure element for any added atoms. That with no reservoir has each cell at the potentials that favour it least, of those that the two crystals allow. A relaxation has settled once its forces are under 0.12 eV/Å and the next step promises under 0.03 eV, or once they are under 0.35 eV/Å and two steps have gained under 0.03 eV.", "check_against_measurements": {"summary": "This method failed its comparison with measurements on such contacts. Against published electron barriers of 28 contacts on ZnO and β-Ga₂O₃, it was 0.57 eV off (root mean square), and 0.28 eV too low on average. The difference between two contacts was 0.75 eV off, which is worse than the 0.25 eV of predicting none, as it makes barriers vary with the metal far more than measured ones do. Compounds and interface energies are unchecked. That comparison came before the search was made to favour stoichiometric faces, and a rerun of most of its cases was still worse than predicting none. The calculated gaps of ZnO and β-Ga₂O₃ are only 2.50 and 4.19 eV, against a measured 3.35 (as quoted in Allen's thesis, University of Canterbury, 2008) and 4.88 (as quoted by Mock et al., Physical Review B 96, 245205, 2017), so hole barriers are probably too low. So these values are this method's, and aren't known to be a real contact's.", "properties": {}}, "notes": ["every interface is clean and at 0 K; the search lets the outer 3 to 4 Å of each crystal mix, which for a reactive metal can take up most or all of the contact, as that may be only 11 Å thick", "the search is short and can miss the lowest arrangement, and the barriers have no image lowering or band bending", "the k-mesh is shifted to leave out the zone's centre, so states at a band's very edge aren't sampled; a negative barrier means that the Fermi level lies in the band, and its size is rough", "VASP supplied the band edges' small steps from the k-mesh to the true extrema, and the spin–orbit shift", "in choosing the cells, any more or less O than a stoichiometric face has was priced at whichever end of the semiconductor's range of chemical potentials favours it least"], "caution": "Some of these results are doubtful; see the notes after them.", "electron_barrier_eV": -0.04, "hole_barrier_eV": 2.54, "hse06_band_gap_eV": 2.5, "interface_energy_J_per_m2": -2.42, "interface_energy_with_no_reservoir_J_per_m2": -0.7, "values_are": "means over the cells", "cells_without_a_result": 0, "barrier_standard_error_eV": 0.27, "barrier_standard_error_is": "from the 0.27 eV by which such a contact's cells usually scatter", "chemical_potentials_against_the_elements_eV": {"Zn": -1.64, "O": -1.64, "Mg": -0.21, "Ag": -0.21}, "cells": [{"contact_face": "(100)", "contact_strains_percent": [5.5, -1.9], "area_angstrom2": 67.7, "formula": "Ag24Mg31O65Zn57", "electron_barrier_eV": -0.04, "hole_barrier_eV": 2.54, "interface_energy_J_per_m2": -2.42, "k_mesh": [4, 4, 1], "largest_force_eV_per_angstrom": 0.065, "relaxation_settled": true, "thickest_mixed_layer_angstrom": 1.9, "contact_atoms": 55, "contact_atoms_over_3.6_angstrom_from_the_semiconductors": 34, "structure_from_the_learned_potential": {"lattice_angstrom": [[6.478, 0.0, 0.0], [0.0, 10.451, 0.0], [-1.572, 3.716, 36.134]], "species": ["Mg", "Mg", "Mg", "Mg", "Mg", "Mg", "Ag", "Ag", "Ag", "Ag", "Ag", "Ag", "Mg", "Mg", "Mg", "Mg", "O", "Mg", "Mg", "Zn", "O", "O", "O", "O", "Mg", "O", "O", "O", "Zn", "Zn", "O", "Zn", "Zn", "Zn", "Zn", "O", "O", "O", "O", "Zn", "Zn", "O", "O", "O", "O", "Zn", "Zn", "Zn", "Zn", "Zn", "O", "Zn", "O", "Zn", "O", "Zn", "O", "Zn", "O", "Zn", "O", "Zn", "O", "Zn", "O", "Zn", "O", "Zn", "O", "Zn", "O", "Zn", "O", "Zn", "O", "Zn", "O", "Zn", "O", "Zn", "O", "Zn", "O", "Zn", "O", "Zn", "O", "Zn", "O", "Zn", "O", "Zn", "O", "Zn", "O", "Zn", "O", "Zn", "O", "Zn", "O", "Zn", "O", "Zn", "O", "Zn", "O", "Zn", "O", "Zn", "O", "Zn", "O", "Zn", "Zn", "Zn", "Zn", "O", "O", "O", "O", "O", "O", "Zn", "Zn", "Zn", "Zn", "O", "O", "Zn", "Zn", "O", "O", "Mg", "O", "O", "Zn", "O", "O", "Mg", "O", "O", "Mg", "Mg", "Zn", "Mg", "Mg", "Ag", "Ag", "Ag", "Ag", "Ag", "Ag", "Mg", "Mg", "Mg", "Mg", "Mg", "Mg", "Ag", "Ag", "Ag", "Ag", "Ag", "Ag", "Mg", "Mg", "Mg", "Mg", "Mg", "Mg", "Ag", "Ag", "Ag", "Ag", "Ag", "Ag"], "cartesian_positions_angstrom": [[4.803, 5.356, -15.407], [1.568, 5.35, -15.225], [1.566, 1.98, -15.138], [4.792, 1.866, -15.133], [4.798, 8.75, -15.045], [1.574, 8.712, -15.027], [6.293, 3.794, -13.681], [3.305, 3.795, -13.673], [6.295, 6.724, -13.451], [0.163, 0.186, -13.439], [3.337, 6.721, -13.448], [2.894, 0.219, -13.291], [1.576, 8.306, -12.11], [4.811, 8.687, -12.044], [1.557, 2.421, -12.057], [4.799, 2.142, -11.993], [4.844, 0.211, -11.855], [1.617, 5.177, -10.429], [4.856, 5.102, -10.432], [1.641, 10.447, -10.306], [1.609, 3.212, -10.299], [4.85, 3.118, -10.29], [1.611, 8.441, -10.199], [4.852, 8.432, -10.122], [4.87, 10.389, -9.92], [6.467, 5.755, -9.489], [3.244, 5.755, -9.488], [0.083, 0.611, -9.266], [3.229, 7.729, -9.291], [6.473, 7.729, -9.289], [3.181, 0.615, -9.254], [3.207, 2.584, -9.283], [0.013, 2.58, -9.283], [6.471, 5.214, -7.527], [3.24, 5.215, -7.526], [0.003, 8.428, -7.458], [3.237, 3.24, -7.463], [3.231, 8.427, -7.458], [6.474, 3.238, -7.464], [0.041, 10.409, -7.385], [3.204, 10.407, -7.381], [1.616, 5.824, -6.596], [4.856, 5.833, -6.592], [4.862, 0.608, -6.548], [1.621, 0.64, -6.483], [1.618, 2.619, -6.509], [4.856, 2.596, -6.522], [4.856, 7.815, -6.517], [1.617, 7.8, -6.511], [4.858, 0.003, -4.649], [4.858, 8.473, -4.679], [4.858, 5.233, -4.675], [4.858, 3.25, -4.681], [1.619, -0.009, -4.618], [1.619, 8.466, -4.676], [1.619, 5.238, -4.673], [1.619, 3.261, -4.668], [3.239, 7.846, -3.74], [3.239, 5.866, -3.74], [3.239, 2.62, -3.74], [3.239, 0.64, -3.74], [6.478, 7.846, -3.74], [6.478, 5.866, -3.74], [6.478, 2.62, -3.74], [6.478, 0.64, -3.74], [6.478, 0.008, -1.87], [6.478, 8.479, -1.87], [6.478, 5.233, -1.87], [6.478, 3.253, -1.87], [3.239, 0.008, -1.87], [3.239, 8.479, -1.87], [3.239, 5.233, -1.87], [3.239, 3.253, -1.87], [4.858, 7.846, -0.935], [4.858, 5.866, -0.935], [4.858, 2.62, -0.935], [4.858, 0.64, -0.935], [1.619, 7.846, -0.935], [1.619, 5.866, -0.935], [1.619, 2.62, -0.935], [1.619, 0.64, -0.935], [1.619, 0.008, 0.935], [1.619, 8.479, 0.935], [1.619, 5.233, 0.935], [1.619, 3.253, 0.935], [4.858, 0.008, 0.935], [4.858, 8.479, 0.935], [4.858, 5.233, 0.935], [4.858, 3.253, 0.935], [6.478, 7.846, 1.87], [6.478, 5.866, 1.87], [6.478, 2.62, 1.87], [6.478, 0.64, 1.87], [3.239, 7.846, 1.87], [3.239, 5.866, 1.87], [3.239, 2.62, 1.87], [3.239, 0.64, 1.87], [3.239, 0.008, 3.74], [3.239, 8.479, 3.74], [3.239, 5.233, 3.74], [3.239, 3.253, 3.74], [6.478, 0.008, 3.74], [6.478, 8.479, 3.74], [6.478, 5.233, 3.74], [6.478, 3.253, 3.74], [1.619, 7.865, 4.669], [1.619, 5.881, 4.638], [1.62, 2.605, 4.661], [1.619, 0.629, 4.703], [4.858, 7.858, 4.654], [4.858, 5.875, 4.641], [4.858, 2.61, 4.663], [4.858, 0.635, 4.696], [1.622, 5.195, 6.439], [4.859, 5.192, 6.443], [4.858, 10.448, 6.554], [1.616, 10.438, 6.563], [4.863, 8.467, 6.539], [1.619, 8.456, 6.568], [1.622, 3.217, 6.581], [4.858, 3.215, 6.587], [3.238, 5.881, 7.349], [0.002, 5.873, 7.354], [3.258, 7.878, 7.476], [6.462, 7.866, 7.482], [0.004, 2.524, 7.48], [3.236, 2.522, 7.49], [-0.002, 0.57, 7.534], [3.238, 0.564, 7.54], [3.248, 5.062, 9.036], [0.014, 5.046, 9.04], [3.279, 8.402, 9.39], [6.451, 8.42, 9.39], [6.454, 10.42, 9.428], [3.227, 3.168, 9.415], [0.021, 3.15, 9.419], [3.257, 10.425, 9.462], [4.865, 5.683, 10.198], [1.621, 5.798, 10.224], [1.622, 7.833, 10.235], [4.86, 0.644, 10.32], [1.61, 0.564, 10.318], [4.857, 2.576, 10.391], [1.632, 2.508, 10.398], [4.869, 7.85, 10.427], [3.253, 5.582, 11.58], [6.461, 5.58, 11.582], [4.847, 10.274, 12.495], [1.621, 10.316, 12.553], [4.853, 7.43, 13.072], [1.61, 7.41, 13.148], [1.622, 3.814, 13.102], [4.846, 3.815, 13.114], [3.236, 1.812, 14.175], [6.469, 1.821, 14.167], [6.467, 9.173, 14.564], [3.236, 9.17, 14.561], [6.467, 5.585, 14.639], [3.238, 5.596, 14.641], [4.841, 3.603, 16.011], [4.858, 0.483, 16.18], [4.855, 7.374, 16.176], [1.619, 3.611, 16.014], [1.602, 0.486, 16.174], [1.606, 7.357, 16.212], [3.232, 2.151, 17.823], [3.231, 9.145, 17.706], [3.233, 5.418, 17.732], [6.468, 2.163, 17.811], [6.472, 9.13, 17.748], [6.464, 5.424, 17.729], [4.86, 3.801, 19.55], [4.869, 0.424, 19.356], [4.842, 7.263, 19.227], [1.592, 3.802, 19.528], [1.593, 0.43, 19.354], [1.615, 7.258, 19.237]]}, "structure_relaxed_in_r2scan": {"lattice_angstrom": [[6.478, 0.0, 0.0], [0.0, 10.451, 0.0], [-1.573, 3.74, 36.155]], "species": ["Mg", "Mg", "Mg", "Mg", "Mg", "Mg", "Ag", "Ag", "Ag", "Ag", "Ag", "Ag", "Mg", "Mg", "Mg", "Mg", "O", "Mg", "Mg", "Zn", "O", "O", "O", "O", "Mg", "O", "O", "O", "Zn", "Zn", "O", "Zn", "Zn", "Zn", "Zn", "O", "O", "O", "O", "Zn", "Zn", "O", "O", "O", "O", "Zn", "Zn", "Zn", "Zn", "Zn", "O", "Zn", "O", "Zn", "O", "Zn", "O", "Zn", "O", "Zn", "O", "Zn", "O", "Zn", "O", "Zn", "O", "Zn", "O", "Zn", "O", "Zn", "O", "Zn", "O", "Zn", "O", "Zn", "O", "Zn", "O", "Zn", "O", "Zn", "O", "Zn", "O", "Zn", "O", "Zn", "O", "Zn", "O", "Zn", "O", "Zn", "O", "Zn", "O", "Zn", "O", "Zn", "O", "Zn", "O", "Zn", "O", "Zn", "O", "Zn", "O", "Zn", "O", "Zn", "Zn", "Zn", "Zn", "O", "O", "O", "O", "O", "O", "Zn", "Zn", "Zn", "Zn", "O", "O", "Zn", "Zn", "O", "O", "Mg", "O", "O", "Zn", "O", "O", "Mg", "O", "O", "Mg", "Mg", "Zn", "Mg", "Mg", "Ag", "Ag", "Ag", "Ag", "Ag", "Ag", "Mg", "Mg", "Mg", "Mg", "Mg", "Mg", "Ag", "Ag", "Ag", "Ag", "Ag", "Ag", "Mg", "Mg", "Mg", "Mg", "Mg", "Mg", "Ag", "Ag", "Ag", "Ag", "Ag", "Ag"], "cartesian_positions_angstrom": [[4.81, 5.388, -15.436], [1.568, 5.362, -15.273], [1.571, 1.965, -15.183], [4.795, 1.826, -15.164], [4.8, 8.728, -15.072], [1.579, 8.691, -15.046], [6.307, 3.798, -13.72], [3.312, 3.796, -13.725], [6.301, 6.683, -13.413], [0.159, 0.188, -13.471], [3.322, 6.683, -13.417], [2.899, 0.203, -13.284], [1.573, 8.315, -12.086], [4.821, 8.69, -12.045], [1.572, 2.388, -12.07], [4.81, 2.148, -12.02], [4.856, 0.22, -11.859], [1.611, 5.21, -10.379], [4.85, 5.141, -10.426], [1.639, 10.49, -10.367], [1.607, 3.248, -10.318], [4.849, 3.15, -10.32], [1.61, 8.466, -10.163], [4.849, 8.459, -10.109], [4.868, 10.416, -9.94], [6.455, 5.771, -9.456], [3.246, 5.771, -9.458], [0.078, 0.637, -9.262], [3.226, 7.759, -9.296], [6.472, 7.758, -9.296], [3.186, 0.638, -9.252], [3.206, 2.606, -9.315], [0.012, 2.605, -9.313], [6.468, 5.222, -7.529], [3.242, 5.224, -7.529], [0.002, 8.44, -7.438], [3.235, 3.248, -7.466], [3.23, 8.438, -7.437], [6.474, 3.247, -7.465], [0.048, 10.422, -7.413], [3.198, 10.42, -7.407], [1.616, 5.831, -6.581], [4.855, 5.844, -6.574], [4.862, 0.615, -6.543], [1.621, 0.646, -6.475], [1.617, 2.624, -6.524], [4.854, 2.598, -6.539], [4.856, 7.827, -6.519], [1.616, 7.808, -6.516], [4.859, 0.006, -4.666], [4.858, 8.476, -4.662], [4.858, 5.23, -4.685], [4.858, 3.248, -4.676], [1.619, -0.009, -4.631], [1.619, 8.466, -4.662], [1.619, 5.237, -4.684], [1.619, 3.26, -4.662], [3.239, 7.846, -3.74], [3.239, 5.866, -3.74], [3.239, 2.62, -3.74], [3.239, 0.64, -3.74], [6.478, 7.846, -3.74], [6.478, 5.866, -3.74], [6.478, 2.62, -3.74], [6.478, 0.64, -3.74], [6.478, 0.008, -1.87], [6.478, 8.479, -1.87], [6.478, 5.233, -1.87], [6.478, 3.253, -1.87], [3.239, 0.008, -1.87], [3.239, 8.479, -1.87], [3.239, 5.233, -1.87], [3.239, 3.253, -1.87], [4.858, 7.846, -0.935], [4.858, 5.866, -0.935], [4.858, 2.62, -0.935], [4.858, 0.64, -0.935], [1.619, 7.846, -0.935], [1.619, 5.866, -0.935], [1.619, 2.62, -0.935], [1.619, 0.64, -0.935], [1.619, 0.008, 0.935], [1.619, 8.479, 0.935], [1.619, 5.233, 0.935], [1.619, 3.253, 0.935], [4.858, 0.008, 0.935], [4.858, 8.479, 0.935], [4.858, 5.233, 0.935], [4.858, 3.253, 0.935], [6.478, 7.846, 1.87], [6.478, 5.866, 1.87], [6.478, 2.62, 1.87], [6.478, 0.64, 1.87], [3.239, 7.846, 1.87], [3.239, 5.866, 1.87], [3.239, 2.62, 1.87], [3.239, 0.64, 1.87], [3.239, 0.008, 3.74], [3.239, 8.479, 3.74], [3.239, 5.233, 3.74], [3.239, 3.253, 3.74], [6.478, 0.008, 3.74], [6.478, 8.479, 3.74], [6.478, 5.233, 3.74], [6.478, 3.253, 3.74], [1.619, 7.863, 4.682], [1.619, 5.879, 4.629], [1.62, 2.603, 4.675], [1.619, 0.627, 4.69], [4.858, 7.856, 4.667], [4.858, 5.873, 4.633], [4.858, 2.609, 4.677], [4.858, 0.633, 4.684], [1.622, 5.198, 6.448], [4.859, 5.193, 6.454], [4.858, 10.448, 6.558], [1.616, 10.438, 6.567], [4.863, 8.464, 6.535], [1.617, 8.454, 6.562], [1.62, 3.222, 6.566], [4.859, 3.219, 6.573], [3.238, 5.878, 7.348], [0.003, 5.869, 7.354], [3.258, 7.878, 7.495], [6.461, 7.863, 7.504], [0.004, 2.531, 7.499], [3.236, 2.53, 7.502], [-0.003, 0.572, 7.521], [3.238, 0.572, 7.515], [3.24, 5.087, 9.066], [0.01, 5.071, 9.07], [3.272, 8.416, 9.386], [6.455, 8.43, 9.39], [6.45, 10.426, 9.43], [3.222, 3.179, 9.39], [0.02, 3.161, 9.402], [3.255, 10.439, 9.466], [4.866, 5.691, 10.208], [1.618, 5.816, 10.232], [1.625, 7.858, 10.265], [4.862, 0.657, 10.307], [1.605, 0.572, 10.309], [4.849, 2.59, 10.385], [1.632, 2.518, 10.397], [4.862, 7.868, 10.45], [3.254, 5.575, 11.601], [6.459, 5.575, 11.605], [4.839, 10.304, 12.525], [1.626, 10.322, 12.576], [4.847, 7.44, 13.06], [1.618, 7.403, 13.158], [1.631, 3.778, 13.064], [4.837, 3.775, 13.082], [3.231, 1.815, 14.214], [6.473, 1.84, 14.217], [6.468, 9.163, 14.585], [3.235, 9.173, 14.598], [6.464, 5.572, 14.647], [3.243, 5.583, 14.644], [4.842, 3.623, 16.013], [4.867, 0.501, 16.19], [4.853, 7.35, 16.165], [1.622, 3.634, 16.006], [1.597, 0.505, 16.185], [1.61, 7.331, 16.206], [3.231, 2.151, 17.822], [3.23, 9.173, 17.691], [3.235, 5.417, 17.746], [6.471, 2.172, 17.807], [6.472, 9.146, 17.736], [6.466, 5.43, 17.742], [4.863, 3.797, 19.54], [4.885, 0.442, 19.366], [4.833, 7.297, 19.219], [1.598, 3.799, 19.524], [1.584, 0.441, 19.359], [1.628, 7.297, 19.231]]}}], "notes_on_the_results": {"notes": ["in cell 1 one or more of the contact's atoms have at least four O neighbours, as in their oxide, which the mixed layer's thickness can miss; the barrier is that of this reacted interface", "in cell 1 the two interfaces together hold much more O than the semiconductor's formula gives, as the search could add and remove atoms; a real contact with less O to draw on could have another barrier", "at electron barriers under 0.37 eV the Fermi level is inside r²SCAN's own conduction band, whose electrons may hold the barrier up", "in its cell the two crystals have mixed, so the interface isn't abrupt: the barrier there is that of the mixed layer found, and not of the contact's own crystal and face, and the interface energy includes the heat of that reaction, as far as this thin cell and short search let it go", "the search could add or remove atoms at the chemical potentials given, as if from a reservoir, and the interface energy includes what that gained; had the two crystals been their only source, with pure elements left over, the same cells would give −0.70 J/m², or less if those elements reacted in turn"]}, "run_times": ["structure search with the learned potential PET-MAD (177 atoms): 693 s on 16 vCPUs (AMD EPYC).", "r²SCAN relaxation in our DFT code (177 atoms): 171 s on 16 vCPUs (Intel Xeon).", "r²SCAN single point in our DFT code (177 atoms): 1,704 s on 16 vCPUs (Intel Xeon)."]}